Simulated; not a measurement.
{"formula": "C15H13NO4", "space_group": "P-1", "property": "spin–orbit splittings at the band edges", "method": {"name": "r²SCAN with spin–orbit coupling", "program": "dft", "known_error": "In our tests on 11 semiconductors with no atom heavier than tellurium, r²SCAN's split-off energies were typically 5% under the measured ones (in Carrier and Wei, arXiv:cond-mat/0403409), while its gaps are usually too narrow, and its spin splittings have had only one test against measurement (Sakano et al., arXiv:1205.3005)."}, "notes": ["The bands, and so the gap, were made self-consistent with spin–orbit coupling, with no atom moved.", "The crystal has an inversion, which with time reversal keeps every level twofold, so no band's spins are split.", "Coordinates of k are in the reciprocal axes of the conventional cell.", "The remaining notes are on the crystal's structure and ground state.", "In a crystal of molecules, the gap in r²SCAN+rVV10 was typically 35 to 45% narrower than by G₀W₀ in our tests."], "caution": "The crystal's structure or ground state is in some doubt; see the notes after the results.", "values": {"r²SCAN_gap_without_the_coupling_eV": 2.81, "r²SCAN_gap_with_the_coupling_eV": 2.81, "valence_top_at": "zone-boundary point k = (0, 0, 0.5)", "conduction_bottom_at": "near k = (0, 0.17, −0.17)", "valence_spin_splitting_meV": 0, "valence_spin_splitting_coefficient_α_eV_Å": 0, "conduction_spin_splitting_meV": 0, "conduction_spin_splitting_coefficient_α_eV_Å": 0}, "structure": {"cell": {"a": 6.394, "b": 9.963, "c": 10.247, "alpha": 110.79, "beta": 101.95, "gamma": 96.83}, "sites": [["C", "2i", 0.0339, 0.2335, 0.4841], ["C", "2i", -0.0022, 0.7421, 0.6523], ["C", "2i", 0.08, 0.21, 0.1163], ["C", "2i", 0.0706, 0.7082, 0.9153], ["C", "2i", 0.1185, 0.195, 0.249], ["C", "2i", 0.1229, 0.8683, 0.3619], ["C", "2i", 0.1492, 0.6605, 0.6844], ["C", "2i", 0.1396, 0.8407, 0.4927], ["C", "2i", 0.183, 0.6432, 0.8155], ["C", "2i", 0.2388, 0.2864, 0.5931], ["C", "2i", 0.255, 0.262, 0.7221], ["C", "2i", 0.4238, 0.3673, 0.5804], ["C", "2i", 0.3778, 0.5952, 0.1785], ["C", "2i", 0.4467, 0.321, 0.8358], ["C", "2i", 0.3876, 0.5736, 0.3072], ["H", "2i", 0.094, 0.1601, 0.8283], ["H", "2i", 0.1015, 0.6992, 1.0196], ["H", "2i", 0.2349, 0.1319, 0.2749], ["H", "2i", 0.2779, 0.0847, 0.0474], ["H", "2i", 0.2394, 0.6115, 0.6076], ["H", "2i", 0.3, 0.5793, 0.84], ["H", "2i", 0.2314, 0.5442, 0.0891], ["H", "2i", 0.2471, 0.5098, 0.3177], ["H", "2i", 0.4143, 0.3837, 0.4805], ["H", "2i", 0.4408, 0.9474, 0.5658], ["H", "2i", 0.4529, 0.3007, 0.9336], ["H", "2i", 0.365, -0.0519, 0.1761], ["H", "2i", 0.4379, 0.9506, 0.8247], ["O", "2i", 0.184, 0.1465, 0.0152], ["O", "2i", 0.2831, 0.9359, 0.3418], ["O", "2i", 0.3321, 0.8928, 0.5934], ["O", "2i", 0.4263, -0.0167, 0.1118], ["N", "2i", 0.0754, 0.1828, 0.737]], "relaxed_in": "r²SCAN+rVV10", "starting_structure": "a measured one from the Crystallography Open Database"}, "ground_state": {"method": "r²SCAN+rVV10", "program": "dft", "energy_above_hull_meV_per_atom": 165, "magnetic_order": "none"}, "notes_on_the_results": {"notes": ["Without the coupling, neither edge is a threefold level that lies clear of the other bands, so no split-off energy is given.", "The remaining notes are on the crystal's structure and ground state.", "The crystal's relaxation moved far from the starting structure.", "Its volume ends 9% smaller and its cell's a ends 8% shorter than in the measured structure from which it began. The calculation leaves out thermal and zero-point expansion."]}, "run_times": {"this_property": ["r²SCAN single point, 2 runs (66 atoms): 5 s (16 k-points) and 40 s (96 k-points) on 16 vCPUs.", "r²SCAN single point with band energies, 3 runs (66 atoms, 16 k-points): from 13 s (bands at 15 k-points) to 40 s (bands at 84 k-points) on 16 vCPUs (Intel Xeon), summing to 82 s.", "r²SCAN+SOC single point with band energies (66 atoms, 16 k-points, with a search for the band edges over many further k-points): 21 s on 16 vCPUs (AMD EPYC).", "Together these used 39 vCPU-minutes."]}}